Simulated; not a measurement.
{"material": "amorphous Zn₆₀Sn₃₂Al₈ oxide", "nominal_atomic_percent": {"Al": 3.39, "O": 57.63, "Sn": 13.56, "Zn": 25.42}, "how_its_cells_were_made": "The learned potential PET-MAD-S 1.6 cooled 6 melts of about 98 atoms (starting temperature 3100 to 3600 K) at 69 to 80 K/ps, with its pressure corrected to DFT's, to 45% of their starting temperature, and then to 300 K in a few ps. VASP, in r²SCAN+rVV10 without spin, then relaxed each glass's atoms and volume at 0 K. Springs kept the hot anions from pairing. So fast a quench leaves more disorder than a real glass has, and the composition may really crystallise or unmix.", "cell": "Number 5 of 6. One cell's values scatter about the glass's.", "atoms_in_the_cell": {"Al": 2, "O": 56, "Sn": 14, "Zn": 25}, "structure": {"method": "A learned potential's quench, last relaxed in r²SCAN+rVV10 by our DFT code.", "cubic_cell_side_angstrom": 10.591, "positions_angstrom": {"Al": [[4.19, 7.68, 9.29], [4.45, 5.34, 7.63]], "O": [[6.34, 0.37, 0.22], [3.52, 8.1, 2.47], [8.42, 5.3, 8.33], [2.2, 1.75, 3.73], [3.81, 4.84, 3.64], [7.07, 5.6, 0.52], [3.98, 1.39, 9.07], [0.53, 8.55, 0.97], [4.93, 2.18, 2.56], [3.12, 0.7, 0.94], [0.01, 0.81, 0.8], [0.92, 3.0, 9.54], [4.08, 6.57, 0.33], [5.7, 5.59, 6.4], [9.1, 6.3, 2.66], [6.58, 3.04, 7.8], [7.18, 3.88, 3.69], [1.29, 6.01, 10.44], [5.98, 3.25, 0.1], [3.48, 3.41, 0.7], [6.33, 6.44, 3.75], [1.68, 1.94, 6.46], [4.3, 8.95, 7.86], [7.37, 0.78, 3.14], [7.39, 1.22, 5.68], [10.53, 4.33, 4.58], [6.62, 8.42, 2.23], [8.89, 10.59, 8.81], [4.69, 10.24, 3.59], [9.73, 2.28, 7.03], [6.4, 0.39, 8.03], [1.27, 7.14, 5.35], [6.81, 9.09, 5.03], [3.27, 6.6, 8.03], [5.72, 8.33, 9.96], [3.72, 3.75, 7.56], [9.83, 1.32, 4.04], [10.56, 8.16, 8.62], [8.58, 2.82, 9.46], [1.21, 0.1, 8.98], [5.5, 5.46, 9.0], [7.34, 8.36, 7.77], [5.09, 2.93, 5.31], [2.81, 8.58, 10.01], [1.42, 9.85, 3.32], [8.91, 6.85, 5.95], [0.72, 5.02, 7.52], [9.82, 9.88, 6.1], [4.08, 7.52, 5.08], [9.22, 3.64, 1.82], [8.53, 9.14, 0.36], [1.29, 3.59, 1.98], [1.9, 9.73, 6.15], [4.57, 0.6, 6.04], [1.43, 6.36, 2.59], [9.36, 8.85, 3.69]], "Sn": [[3.14, 3.16, 2.73], [5.67, 1.28, 4.29], [7.11, 9.6, 9.4], [8.43, 10.42, 4.67], [0.01, 4.94, 2.7], [0.6, 8.91, 4.81], [4.82, 1.67, 0.41], [7.14, 4.33, 9.47], [2.25, 7.4, 0.98], [10.39, 9.65, 10.03], [5.3, 8.3, 3.73], [5.63, 4.75, 4.6], [4.87, 2.1, 7.37], [8.03, 1.59, 7.74]], "Zn": [[8.12, 7.2, 4.23], [3.14, 10.16, 8.88], [1.84, 3.38, 7.75], [1.16, 6.61, 8.62], [3.13, 10.05, 2.41], [9.86, 3.94, 8.25], [2.73, 0.7, 5.29], [1.78, 4.25, 0.12], [9.46, 8.01, 1.79], [2.76, 6.62, 3.97], [0.52, 0.52, 7.21], [9.76, 2.48, 0.31], [7.61, 4.97, 2.17], [8.48, 2.53, 3.3], [7.34, 6.42, 7.18], [0.62, 0.89, 2.67], [9.23, 8.33, 7.29], [10.52, 5.76, 5.91], [0.23, 2.55, 5.29], [3.03, 8.13, 6.59], [7.21, 10.13, 1.68], [6.06, 7.2, 0.85], [1.73, 1.42, 10.37], [4.74, 4.82, 0.2], [5.83, 9.47, 6.74]]}}, "density": {"method": "The volume that VASP's r²SCAN+rVV10 gave after the learned potential's quench.", "known_error": "It was 4% from the measured density (root mean square) in 45 oxide glasses and dense films.", "g_per_cm3": 5.93}, "thermal_conductivity": {"method": "Calculated by the harmonic theory of Allen and Feldman, in r²SCAN+rVV10 without spin, by our plane-wave PAW DFT code. That relaxed the cell's atoms again at its volume, to 0.003 eV/Å, and found its force constants by perturbation theory, at 500 eV and Γ. They were interpolated to 4×4×4 wavevectors, with the long-ranged forces of the Born charges. A mode's diffusivity sums its couplings to the others by the heat flux, and we gave that sum's delta function a Gaussian's standard deviation of 1 meV, which is four spacings of the lower half of the modes. The modes have Bose–Einstein statistics, and the structure is frozen at every temperature. Anharmonicity, the long free paths of sound waves, any electrons' heat and a film's interfaces are left out.", "known_error": "It usually reads low, and it failed its check on films. For about 55 bulk oxide glasses at room temperature, it gave a median 0.8 of the measured value, and 0.65 to 1.1 for eight in ten. About a quarter of those were measured as diffusivities, which we multiplied by our own heat capacities. For 19 oxide and nitride films the median was 0.8 too, but that range was 0.5 to 1.6, and it predicted the changes between one laboratory's films no better than assuming none. In–Zn and In–Ga–Zn oxides read 0.45 to 0.75, and no oxide of Hf or Zr could be checked. Other temperatures are nearly unchecked, and the cold values can be much lower still, as Si₃N₄'s was at 100 K.", "at_300_k_w_per_m_k": 0.852, "along_x_y_and_z_at_300_k_w_per_m_k": [0.862, 0.865, 0.829], "by_temperature_w_per_m_k": {"100 K": 0.489, "150 K": 0.637, "200 K": 0.737, "250 K": 0.805, "300 K": 0.852, "400 K": 0.909, "500 K": 0.94, "600 K": 0.958}}, "dielectric_response": {"method": "Perturbation theory in r²SCAN+rVV10 by our DFT code, on a shifted 2×2×2 mesh, with the ions' part from the harmonic modes at Γ. One soft mode can dominate that part in a cell.", "known_error": "These weren't themselves checked against measurements. In 356 oxide cells both constants were a median 2% above those of a method in VASP, whose static constant erred by about 25% against measured oxides. That one was 1.6 to 1.8 times too high for five of nine films with much La or Zr, and only 0.4 to 0.6 of the four highest measured constants, those of Nb₂O₅, SrTa₂O₆, LaLuO₃ and a bismuth borate.", "electronic_dielectric_constant": 4.14, "static_dielectric_constant": 15.8, "mean_born_charges_e": {"Al": 2.84, "O": -2.06, "Sn": 3.98, "Zn": 2.16}}, "run_times": ["r²SCAN+rVV10 relaxation, perturbation theory with a field and Allen–Feldman sums in our DFT code (97 atoms): 646 s on 16 vCPUs (AMD EPYC)."]}